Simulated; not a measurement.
{"formula": "Ga(NH3)F3", "space_group": "Aem2", "property": "refractive index and optical absorption", "method": {"name": "r²SCAN+rVV10 by independent particles, moved to HSE06's gap, without excitons, local fields, phonons or spin–orbit coupling", "program": "dft", "known_error": "In our tests on 54 crystals with direct gaps over 1.2 eV, it missed the refractive index measured below the gap by 3% on average, while Abbe numbers were about a quarter too high, and absorption near the edge was often only half the measured."}, "notes": ["Local fields would lower the index and the absorption most for light polarised perpendicular to its layers. In our tests on four layered semiconductors, that index less the one within the layers was 0.2 to 0.6 too high, so a large birefringence may be half the real one, and a small one many times too small or of the wrong sign.", "The onsets rest on HSE06's gap, which is too narrow in such halides, and leave out excitons, which lower a real edge and so take back part of that error. In our tests on five, that gap lay from 1.5 eV under the measured edge of absorption to 0.3 above it.", "The remaining notes are on the crystal's structure and ground state.", "The gap in r²SCAN+rVV10 is typically 20 to 30% too narrow, by our tests."], "structure": {"cell": {"a": 5.416, "b": 5.428, "c": 9.566}, "sites": [["Ga", "4c", 0.2514, 0.25, 0], ["N", "4c", 0.2022, 0.25, 0.2038], ["H", "4c", 0.0198, 0.25, 0.2319], ["H", "8d", 0.2813, 0.0981, 0.2481], ["F", "4a", 0, 0, 0.4765], ["F", "4b", 0.5, 0, 0.0175], ["F", "4c", 0.2951, 0.25, 0.8087]], "relaxed_in": "r²SCAN+rVV10", "starting_structure": "a measured one from the Crystallography Open Database"}, "values": {"refractive_index_at_long_wavelengths": 1.49, "electronic_permittivity": 2.22, "refractive_index_at_589_nm": 1.5, "refractive_index_at_589_nm_by_polarisation": {"along a": 1.49, "along b": 1.5, "along c": 1.5}, "birefringence_at_long_wavelengths": 0.004, "birefringence_at_589_nm": 0.005, "abbe_number": 92, "onset_of_direct_absorption_at_1_per_μm_eV": 7.89, "onset_above_band_gap_eV": 0.21, "onset_of_direct_absorption_at_10_per_μm_eV": 8.55, "direct_absorption_at_589_nm_per_μm": 0, "efficiency_of_an_ideal_solar_cell_0.5_μm_thick_by_direct_absorption_percent": 0.0}, "ground_state": {"method": "r²SCAN+rVV10", "program": "dft", "energy_above_hull_meV_per_atom": 0, "magnetic_order": "none"}, "notes_on_the_results": {"notes": ["Every transition is moved up by 1.31 eV, which makes the least direct gap 7.77 eV, as in HSE06. The band gap in HSE06 is 7.68 eV, and without phonons nothing is absorbed between the two.", "The transition across r²SCAN+rVV10's least direct gap, at Γ, is weak: its Kane energy 2|p|²/m is 0.14 eV, as a mean over polarisations (0.43 along a, 0.00 along b and 0.00 along c). The first transition at that point whose mean Kane energy is 1 eV or more lies 0.11 eV higher.", "Some polarisation reaches 1 per μm at 7.87 eV, and at 8.29 eV all of them do, a spread of 0.42 eV. By axis, it is first reached at 8.20 eV along a, 8.29 eV along b and 7.87 eV along c.", "Up to 15 eV, the mean ε₂, smoothed, has peaks of 1.1 at 10.7 eV and 2.6 at 13.2 eV."]}, "run_times": {"this_property": ["HSE06 single point with band energies (16 atoms, 36 k-points, bands at 6 k-points): 39 s on 16 vCPUs (Intel Xeon).", "r²SCAN+rVV10 single point with independent-particle optics, 2 runs (16 atoms, 5×5×5 k-mesh): 23 s (1 k-point for the optics, 28 empty bands) and 5.6 min (39 empty bands) on 4 vCPUs.", "Together these used 34 vCPU-minutes."]}}